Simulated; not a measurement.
{"formula": "HgCd3Se4", "space_group": "Pmn2_1", "property": "orbital make-up of the electronic states", "method": {"name": "r²SCAN+rVV10, with Löwdin's projections of the states", "program": "our DFT code", "known_error": "In our tests on 61 crystals, our DFT code and VASP agreed within 0.05 eV on a centre and 1 point on a share nine times in ten, but another choice of orbitals often changes a share by 10 to 60% of itself, and typically moves a centre by 0.1 eV, or by 0.3 for an early metal's d and 0.7 for a metal's p."}, "notes": ["Our DFT code projects the states on free atoms' orbitals, made orthogonal by Löwdin's method, and our own script averages over energy, so counts and shares are approximate.", "A shell's centre is the mean energy of the middle 80% of its filled states, over all its element's atoms, and its marks are the means around their 10% and 90% points. Its count includes its share of the bonds, so a formally empty shell has one too.", "In our tests against measurement (in arXiv:1505.05245 and arXiv:2007.11150), r²SCAN put the d states of Zn and Cd 1.6 to 3.2 eV too high.", "Energies are from the valence-band top, and states are counted down to −17 eV. A shell may have gaps between its marks, so its centre is a mean and needn't be a level. Weight in a distant band can pull a mark far out, and the centre too.", "The shares of the highest filled and the lowest empty state are means over any states that are degenerate with them. Those within 0.3 eV can differ, since a flatter band nearby can outweigh that state.", "These states are calculated without spin–orbit coupling, which would split Hg 5d and Se 4p.", "The remaining notes are on the crystal's structure and ground state.", "Without spin–orbit coupling, a narrow gap in r²SCAN+rVV10 of a compound of Sb, Te, Hg or Tl can be too wide as well as too narrow.", "With spin–orbit coupling a gap in r²SCAN+rVV10 is usually too narrow, so it needn't be nearer the real one than the gap without."], "caution": "Some of these results are doubtful; see the notes after them.", "values": {"filled_shells": {"Hg 5d": {"electrons_per_atom": 10.0, "centre_eV": -6.29, "lower_mark_eV": -6.5, "upper_mark_eV": -5.3}, "Cd 4d": {"electrons_per_atom": 10.0, "centre_eV": -7.98, "lower_mark_eV": -8.2, "upper_mark_eV": -7.7}, "Se 4p": {"electrons_per_atom": 5.1, "centre_eV": -2.12, "lower_mark_eV": -5.1, "upper_mark_eV": -0.7}}, "shares_within_0.3_eV_of_the_valence_band_top_percent": {"Se 4p": 90, "Cd 4d": 4, "Hg 5d": 4, "the rest": 2}, "shares_within_0.3_eV_of_the_conduction_band_bottom_percent": {"Se 4p": 13, "the rest": 86}, "shares_of_the_highest_filled_state_percent": {"Se 4p": 91, "Cd 4d": 5, "Hg 5d": 4, "the rest": 1}, "shares_of_the_lowest_empty_state_percent": {"Se 4p": 3, "the rest": 97}}, "structure": {"cell": {"a": 8.643, "b": 7.488, "c": 7.061}, "sites": [["Hg", "2a", 0, 0.1661, 0], ["Cd", "2a", 0, 0.8335, 0.5008], ["Cd", "4b", 0.25, 0.6665, 0.0006], ["Se", "2a", 0, 0.1665, 0.6222], ["Se", "2a", 0, 0.8311, 0.1261], ["Se", "4b", 0.2485, 0.6658, 0.626]], "relaxed_in": "r²SCAN+rVV10", "starting_structure": "a calculated one from the Alexandria database"}, "ground_state": {"method": "r²SCAN+rVV10", "program": "our DFT code", "energy_above_hull_meV_per_atom": 11, "magnetic_order": "none"}, "notes_on_the_results": {"notes": ["At the conduction-band bottom the band is so light that few k-points lie near it, so the shares within 0.3 eV of it may be off by 10 points.", "The rest of the states lies in shells that aren't named, such as most elements' outer s, or in no orbital, as between the atoms. At the conduction-band bottom it is so large that the named shells are a poor description. Most metals' empty p shells aren't projected on, so their neighbours' counts and shares take in part of that weight.", "The remaining notes are on the crystal's structure and ground state.", "The ground state's band edges weren't searched for again with spin–orbit coupling, so its gap with that may be too wide."]}, "run_times": {"this_property": ["Our DFT code, r²SCAN+rVV10 single point with density of states (16 atoms, 4×4×4 k-mesh, 448-point k-mesh for the density of states): 89 s on 16 vCPUs (AMD EPYC)."]}}